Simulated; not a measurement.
{"formula": "YCuC", "space_group": "C2/m", "property": "band gap", "method": {"name": "HSE06, without phonons or spin–orbit coupling", "program": "dft", "known_error": "In our tests HSE06 closed several narrow gaps, of up to 0.3 eV, and an optical one of 0.75 eV. A zero can also be false where the real crystal has a lower symmetry."}, "structure": {"cell": {"a": 8.03, "b": 3.683, "c": 6.396, "beta": 104.09}, "sites": [["Y", "4i", 0.1113, 0, 0.2974], ["Cu", "4i", 0.3591, 0, 0.06], ["C", "4i", 0.4188, 0, 0.4356]], "relaxed_in": "r²SCAN", "starting_structure": "a calculated one from the Alexandria database"}, "values": {"band_gap_eV": 0.0}, "ground_state": {"method": "r²SCAN", "program": "dft", "energy_above_hull_meV_per_atom": 72, "band_gap_eV": 0.0, "magnetic_order": "none"}, "run_times": {"this_property": ["HSE06 single point with band energies (6 atoms, 192 k-points, bands at 9 k-points): 18 s on 16 vCPUs (AMD EPYC)."]}}